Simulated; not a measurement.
{"material": "amorphous SiO₂/largely crystalline HfO₂ with an oxide layer of 75% Na and 25% Tb", "family": "dipole layers between amorphous silica and largely crystalline hafnia", "design": {"dopant": "Na", "codopant": "Tb", "share": 25}, "added_cations_1e14_per_cm2": {"Na": 5.44, "Tb": 1.81}, "method": "Learned potentials made this structure. NEP89 quenched the two films, and PET-MAD relaxed them, and then, with every mass set to 25 u, melted the middle of the stack at 5000 K, held it at 3200 K for 4.5 ps, cooled it to 1400 K in 9 ps and then to 100 K, and relaxed it. r²SCAN in our DFT code at 500 eV (PAW, Γ point, dipole correction) then relaxed it for up to 12 steps, towards 0.12 eV/Å. Atoms tagged 0 stayed where the potentials put them, and those tagged 2 moved as one body. The undoped stacks' and crystalline oxides' values were calculated beforehand in our DFT code, with the same PAW files. A threshold shift is the vacuum step of a blank, which is the same stack with a layer of HfO₂, less this stack's. The learned potential is poor for open 4f shells, so it melted Y in place of Tb, and only the DFT relaxation tells the two apart. There Tb is trivalent, with its 4f electrons held in the core, so their levels are left out of the gap.", "check_against_measurements": "This method missed its check: for six elements, differences between mean shifts were 0.32 V off, where 0.25 was allowed and predicting no change gives 0.44. That supports a large change's direction, and not its size. The other quantities are unchecked. No measured shift was compared for Na. No measured shift was compared for Tb.", "limits": "There is no silicon channel, gate metal or fixed charge, and the layer was put at the interface by hand. The potentials have no explicit long-range electrostatics. PET-MAD's energies favour large dipoles more than r²SCAN's do, so it probably exaggerates differences between layers. The slab's free faces can set its gap. The melt's height is fixed by an assumed volume for each oxide, which the added thickness mostly repeats.", "note": "This is one small glass. Its step scatters from glass to glass by 0.6 to 1.2 V, depending on the layer, so only the mean of many is a prediction. A state's shares are as our DFT code divides it among the atoms, and another division would give other shares.", "caution": "Some of these results are doubtful; see the notes after them.", "zero_of_the_shifts": "The blank only adds HfO₂ to HfO₂, which should shift nothing, yet its vacuum step lies 0.26 ± 0.05 V from that of the stack with no layer, for an unknown cause. So the zero of these shifts is unsure by about that much, and those from the blank were mostly more negative than the measured ones.", "threshold_shift_of_all_cells_V": {"mean": -1.317, "standard_error": 0.083, "cells": 126, "mean_from_the_stack_with_no_layer": -1.059}, "r2SCAN": {"vacuum_step_hafnia_less_silica_eV": -1.403, "slab_gap_eV": 3.197, "highest_filled_state_shares": {"O": 0.94, "Si": 0.01, "Hf": 0.03, "Na": 0.01, "Tb": 0.01}, "lowest_empty_state_shares": {"O": 0.46, "Si": 0.0, "Hf": 0.54, "Na": 0.0, "Tb": 0.0}, "threshold_shift_V": 0.635, "largest_force_left_eV_per_angstrom": 0.302, "dopants": {"Na": {"effective_coordination_number": 4.41, "oxygen_bond_angstrom": 2.412, "share_of_its_oxygens_on_Si": 0.69, "share_of_its_oxygens_on_Hf": 0.65}, "Tb": {"effective_coordination_number": 4.69, "oxygen_bond_angstrom": 2.248, "share_of_its_oxygens_on_Si": 0.5, "share_of_its_oxygens_on_Hf": 0.6}}, "Si_O_Si_bridges": 40, "oxygens_on_one_Si": 15, "O_O_bonds": 0}, "structure_from_the_learned_potentials": {"cell_angstrom": [10.5, 10.5, 29.0], "elements": "O Si Si O O Si Si O O Si O O O O O O Si Si O O O O O Si O O O O O Si O O Si Si Si O O O O O Si O Si O O Si O Si O O O O O O Si Si Si O Si O Si O O O O O Si Si Si O O O O O Hf O O O O O Hf O Hf O Hf O O O O Hf O O O O O Hf O Hf Hf O Hf O O Hf Hf O O O O Hf O O Hf O O Hf Hf O Hf Hf O Hf Hf O O O Hf O O O O Hf O Hf O O Hf Hf O O O O O O Na Tb Na O Tb O Na O Na O O Na O Na", "tags": "10001001011011011111001100001111101001110010110010011001110010110010011122221221212122121122222112222121121211221221121211111121211221122211111111111111111111", "positions_angstrom": [[1.558, 5.423, 10.453], [0.858, 0.258, 6.836], [0.683, 7.931, 6.488], [0.767, 7.976, 8.118], [7.618, 1.595, 13.043], [5.648, 7.048, 6.743], [1.409, 3.101, 6.901], [2.569, 6.141, 12.942], [6.904, 7.275, 5.691], [4.623, 2.851, 14.412], [0.469, 8.564, 12.523], [8.52, 2.298, 8.364], [10.245, 1.645, 12.394], [6.996, 9.973, 14.693], [2.857, 6.079, 8.208], [2.125, 8.131, 14.639], [3.213, 6.815, 14.319], [8.899, 2.427, 12.54], [7.891, 5.334, 11.992], [2.179, 8.978, 10.191], [10.346, 3.455, 6.643], [1.143, 9.414, 5.954], [1.145, 0.028, 14.232], [9.649, 8.938, 11.667], [4.306, 6.373, 6.087], [8.108, 4.556, 7.142], [7.948, 8.412, 7.775], [8.141, 2.042, 5.89], [8.73, 9.877, 12.572], [7.642, 2.559, 9.71], [6.134, 6.648, 10.844], [1.808, 3.717, 12.375], [5.854, 0.125, 10.702], [8.178, 8.204, 6.154], [7.41, 0.01, 13.252], [1.36, 10.481, 8.359], [1.685, 6.778, 5.96], [5.11, 3.804, 13.201], [6.515, 9.46, 9.784], [1.989, 0.965, 11.384], [8.206, 0.493, 6.444], [6.148, 6.028, 7.891], [8.997, 5.301, 13.262], [6.993, 0.261, 7.539], [4.666, 7.352, 14.04], [1.596, 9.195, 13.506], [1.627, 2.932, 8.488], [8.802, 3.104, 6.967], [10.118, 9.481, 10.178], [5.395, 8.51, 7.472], [6.852, 3.969, 9.393], [8.609, 2.838, 10.942], [2.984, 9.399, 12.594], [9.749, 0.4, 6.958], [2.838, 5.842, 6.614], [2.545, 4.805, 9.32], [7.738, 6.524, 10.888], [8.676, 7.71, 11.357], [6.639, 9.308, 8.207], [1.596, 1.596, 6.268], [1.449, 5.233, 12.125], [2.412, 4.269, 6.328], [4.28, 10.491, 10.503], [6.475, 1.539, 10.185], [9.667, 7.594, 5.965], [8.064, 9.692, 5.449], [2.814, 10.168, 11.127], [0.899, 9.18, 9.209], [7.376, 5.182, 8.459], [8.322, 6.043, 9.426], [10.459, 5.66, 12.581], [3.88, 4.236, 9.921], [4.619, 6.532, 21.739], [4.289, 8.282, 23.55], [3.14, 10.032, 23.124], [7.098, 4.782, 23.504], [8.614, 1.559, 20.056], [9.542, 8.285, 23.547], [7.141, 10.036, 21.545], [8.551, 1.339, 16.17], [0.477, 1.282, 22.018], [9.985, 10.384, 18.49], [5.734, 4.782, 22.026], [8.459, 8.041, 19.679], [3.144, 3.032, 23.122], [1.846, 4.788, 23.5], [6.13, 10.187, 12.232], [7.146, 6.526, 21.542], [5.233, 1.454, 19.961], [4.837, 9.85, 18.708], [4.617, 3.032, 21.731], [4.615, 10.035, 21.74], [9.868, 6.536, 21.734], [1.844, 1.282, 23.49], [9.541, 4.788, 23.551], [2.194, 7.826, 16.937], [3.386, 3.723, 18.66], [8.397, 6.533, 23.127], [5.732, 1.284, 22.029], [9.539, 1.278, 23.546], [8.395, 3.033, 23.132], [5.748, 8.324, 19.794], [1.891, 3.036, 21.538], [3.203, 2.267, 19.889], [1.561, 1.973, 13.319], [7.147, 3.033, 21.546], [3.178, 8.525, 18.513], [9.867, 3.036, 21.742], [3.163, 0.58, 18.863], [1.389, 9.964, 19.075], [9.861, 10.032, 21.729], [7.1, 8.282, 23.496], [10.129, 2.882, 19.237], [1.891, 10.03, 21.537], [1.896, 6.532, 21.538], [7.009, 2.712, 19.375], [6.791, 6.563, 19.239], [4.286, 1.287, 23.55], [4.852, 4.314, 17.433], [3.143, 6.531, 23.125], [6.021, 2.715, 17.569], [6.697, 0.834, 16.347], [10.042, 6.648, 19.209], [8.417, 6.038, 18.291], [0.619, 2.595, 17.64], [4.132, 3.794, 15.679], [0.482, 4.786, 22.023], [5.079, 9.987, 16.799], [1.848, 8.284, 23.494], [3.494, 1.8, 13.925], [0.596, 8.321, 19.937], [8.395, 10.032, 23.126], [7.097, 1.287, 23.505], [8.405, 10.048, 19.606], [1.385, 9.652, 17.017], [4.288, 4.778, 23.545], [0.481, 8.286, 22.019], [5.729, 8.284, 22.026], [0.75, 6.769, 17.64], [1.071, 1.413, 19.989], [6.108, 4.622, 19.82], [2.96, 6.215, 15.818], [0.778, 2.603, 14.964], [5.647, 6.118, 17.621], [0.462, 1.953, 10.166], [0.146, 0.964, 16.237], [6.712, 7.256, 15.145], [8.476, 3.473, 18.359], [5.435, 4.604, 11.345], [6.935, 0.141, 18.421], [4.462, 10.149, 14.482], [0.144, 4.773, 19.889], [4.861, 8.068, 11.974], [8.551, 6.067, 14.541], [8.983, 3.687, 13.532], [1.74, 4.127, 16.311], [5.794, 1.912, 14.996], [8.786, 3.853, 16.012]]}, "structure_after_r2SCAN": {"cell_angstrom": [10.5, 10.5, 29.0], "elements": "O Si Si O O Si Si O O Si O O O O O O Si Si O O O O O Si O O O O O Si O O Si Si Si O O O O O Si O Si O O Si O Si O O O O O O Si Si Si O Si O Si O O O O O Si Si Si O O O O O Hf O O O O O Hf O Hf O Hf O O O O Hf O O O O O Hf O Hf Hf O Hf O O Hf Hf O O O O Hf O O Hf O O Hf Hf O Hf Hf O Hf Hf O O O Hf O O O O Hf O Hf O O Hf Hf O O O O O O Na Tb Na O Tb O Na O Na O O Na O Na", "tags": "10001001011011011111001100001111101001110010110010011001110010110010011122221221212122121122222112222121121211221221121211111121211221122211111111111111111111", "positions_angstrom": [[1.38, 5.29, 10.316], [0.858, 0.258, 6.836], [0.683, 7.931, 6.488], [0.767, 7.976, 8.118], [7.693, 1.403, 13.08], [5.648, 7.048, 6.743], [1.409, 3.101, 6.901], [2.663, 5.653, 12.673], [6.904, 7.275, 5.691], [4.865, 2.61, 14.407], [0.595, 8.477, 12.491], [8.52, 2.298, 8.364], [10.251, 1.294, 12.422], [7.01, 9.575, 14.512], [2.857, 6.079, 8.208], [2.465, 7.765, 14.342], [3.368, 6.368, 13.973], [8.965, 2.198, 12.507], [7.952, 5.205, 12.007], [2.224, 8.887, 10.098], [10.346, 3.455, 6.643], [1.143, 9.414, 5.954], [1.576, -0.245, 14.201], [9.746, 8.801, 11.643], [4.306, 6.373, 6.087], [8.108, 4.556, 7.142], [7.948, 8.412, 7.775], [8.141, 2.042, 5.89], [8.679, 9.639, 12.46], [7.653, 2.589, 9.718], [6.321, 6.658, 10.815], [1.519, 3.398, 12.091], [5.877, 0.151, 10.626], [8.178, 8.204, 6.154], [7.409, -0.176, 13.164], [1.36, 10.481, 8.359], [1.685, 6.778, 5.96], [5.469, 3.562, 13.265], [6.57, 9.444, 9.789], [2.043, 0.754, 11.4], [8.206, 0.493, 6.444], [6.148, 6.028, 7.891], [9.045, 5.094, 13.261], [6.993, 0.261, 7.539], [4.857, 6.584, 13.453], [1.872, 8.944, 13.352], [1.627, 2.932, 8.488], [8.802, 3.104, 6.967], [10.152, 9.462, 10.196], [5.395, 8.51, 7.472], [6.852, 3.969, 9.393], [8.696, 2.68, 10.934], [3.224, 9.181, 12.416], [9.749, 0.4, 6.958], [2.838, 5.842, 6.614], [2.517, 4.756, 9.275], [7.894, 6.381, 10.877], [8.974, 7.454, 11.327], [6.639, 9.308, 8.207], [1.596, 1.596, 6.268], [1.34, 4.96, 11.938], [2.412, 4.269, 6.328], [4.318, 10.49, 10.326], [6.498, 1.542, 10.144], [9.667, 7.594, 5.965], [8.064, 9.692, 5.449], [2.928, 10.034, 11.01], [0.899, 9.18, 9.209], [7.376, 5.182, 8.459], [8.426, 5.954, 9.389], [10.51, 5.531, 12.626], [3.828, 4.344, 10.041], [5.01, 5.889, 21.557], [4.679, 7.638, 23.368], [3.531, 9.389, 22.942], [7.488, 4.139, 23.322], [9.029, 0.89, 19.948], [9.932, 7.642, 23.365], [7.531, 9.392, 21.362], [8.769, 0.72, 15.982], [0.867, 0.639, 21.836], [10.331, 9.799, 18.295], [6.124, 4.138, 21.844], [8.854, 7.408, 19.433], [3.534, 2.388, 22.94], [2.236, 4.144, 23.318], [6.09, 10.207, 12.164], [7.537, 5.883, 21.36], [5.576, 0.795, 19.79], [5.183, 9.25, 18.607], [5.007, 2.389, 21.549], [5.005, 9.391, 21.558], [10.258, 5.892, 21.552], [2.235, 0.639, 23.308], [9.932, 4.144, 23.368], [2.545, 7.276, 16.733], [3.77, 3.154, 18.626], [8.787, 5.889, 22.945], [6.122, 0.641, 21.847], [9.93, 0.635, 23.364], [8.785, 2.39, 22.95], [6.155, 7.721, 19.64], [2.282, 2.393, 21.356], [3.563, 1.632, 19.737], [1.583, 1.765, 13.258], [7.537, 2.389, 21.364], [3.514, 7.922, 18.342], [10.258, 2.393, 21.56], [3.507, -0.036, 18.679], [1.74, 9.353, 18.876], [10.251, 9.389, 21.547], [7.49, 7.638, 23.314], [10.542, 2.247, 19.102], [2.282, 9.386, 21.355], [2.286, 5.888, 21.356], [7.435, 1.976, 19.2], [7.251, 5.968, 19.091], [4.676, 0.643, 23.368], [5.332, 3.79, 17.539], [3.534, 5.888, 22.943], [6.408, 2.118, 17.426], [6.904, 0.329, 16.209], [10.476, 6.002, 19.027], [8.856, 5.313, 18.179], [1.108, 1.949, 17.56], [4.558, 3.479, 15.781], [0.872, 4.143, 21.841], [5.393, 9.396, 16.705], [2.238, 7.641, 23.312], [3.508, 1.88, 13.895], [0.961, 7.709, 19.753], [8.785, 9.388, 22.944], [7.488, 0.643, 23.323], [8.773, 9.42, 19.429], [1.717, 9.064, 16.816], [4.678, 4.135, 23.363], [0.871, 7.642, 21.837], [6.12, 7.64, 21.844], [1.158, 6.148, 17.447], [1.431, 0.752, 19.838], [6.49, 3.972, 19.57], [3.242, 5.791, 15.47], [0.779, 2.287, 14.937], [6.075, 5.641, 17.481], [0.564, 1.934, 10.22], [0.388, 0.441, 16.115], [6.704, 6.728, 15.162], [8.892, 2.756, 18.193], [5.166, 4.943, 11.704], [7.298, -0.369, 18.299], [4.324, 10.192, 14.545], [0.573, 4.134, 19.711], [5.261, 8.165, 11.946], [8.629, 5.782, 14.596], [9.119, 3.475, 13.469], [2.178, 3.549, 16.262], [5.796, 1.381, 14.928], [9.182, 3.438, 15.877]]}, "notes_on_the_results": {"known_limit": "Where our DFT code holds a lanthanide's 4f shell in the core, it uses pslibrary's PAW files with an added f projector. That projector was set by agreement with VASP, so a repeat in VASP isn't wholly independent. "}, "run_times": ["melt and quench of 2 cells with the learned potential PET-MAD, 64 runs (158 atoms): 2,491 to 6,196 s each on 4 vCPUs (AMD EPYC, Intel Xeon).", "r²SCAN relaxation in our DFT code, 127 runs (158 atoms): 100 to 1,220 s each on 16 vCPUs (AMD EPYC, Intel Xeon).", "HSE06 single point in our DFT code, 4 runs (158 atoms): 748 to 918 s each on 16 vCPUs (Intel Xeon)."]}